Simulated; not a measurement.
{"formula": "La2TiVO6", "space_group": "P2_1/c", "property": "magnetic ground state among collinear orders", "method": {"name": "r²SCAN+U (U = 1.4 eV on Ti and 1 eV on V)", "program": "dft", "known_error": "On oxides and halides with a U in our tests, it told rightly whether a magnet has a net moment or is an antiferromagnet in 158 of 184, missed measured ordered moments by 0.3 μB on average, and gave an order to 10 of 11 that really have none. Its competing phases and elements may have used one too. Put on one zero, their energies agreed within 0.13 meV per atom in nine of ten, but about one magnetic run in fifty ended in another state."}, "notes": ["The moments are spins alone, and a site's is that within a sphere whose radius is about 0.4 of its atom's shortest bond.", "In our tests on oxides, the gap in r²SCAN with a U missed measured ones by 0.5 eV on average, and was about as often too wide as too narrow."], "caution": "Some of these results are doubtful; see the notes after them.", "structure": {"cell": {"a": 5.577, "b": 5.636, "c": 9.668, "beta": 125.15}, "sites": [["La", "4e", 0.2431, 0.0389, 0.7506], ["Ti", "2a", 0, 0, 0], ["V", "2d", 0.5, 0, 0.5], ["O", "4e", 0.1579, 0.2184, 0.4562], ["O", "4e", 0.2396, 0.7032, 0.4586], ["O", "4e", 0.3223, 0.0203, 0.2419]], "relaxed_in": "r²SCAN+U (U = 1.4 eV on Ti and 1 eV on V)", "starting_structure": "a calculated one from the Alexandria database"}, "values": {"magnetic_order": "antiferromagnetic", "kind_of_order_is_decided_in_this_method": true, "net_moment_μB_per_formula_unit": 0.0, "site_moments_μB": {"Ti": [0.05, -0.05], "V": [2.04, -2.04]}, "list_of_orders": [{"order": "the ground state's order (spins opposed in none of the V–V pairs at 5.58 Å, all at 5.60 Å and none at 5.64 Å)", "energy_meV_per_magnetic_atom": -18.3}, {"order": "spins opposed in all of the V–V pairs at 5.58 Å, half at 5.60 Å and all at 5.64 Å", "energy_meV_per_magnetic_atom": -15.7}, {"order": "spins opposed in none of the V–V pairs at 5.58 Å, half at 5.60 Å and all at 5.64 Å", "energy_meV_per_magnetic_atom": -12.6}, {"order": "spins opposed in all of the V–V pairs at 5.58 Å, half at 5.60 Å and none at 5.64 Å", "energy_meV_per_magnetic_atom": -10.7}, {"order": "parallel spins", "energy_meV_per_magnetic_atom": 0}]}, "ground_state": {"method": "r²SCAN+U", "program": "dft", "energy_above_hull_meV_per_atom": 0}, "notes_on_the_results": {"notes": ["By their coarse meshes of k-points, the list's energies can be several meV off.", "The lowest calculated mixture of competing phases rests on the fitted energy of V, with which that metal's compounds are usually off by 0.1 eV for each of its atoms, and seldom by over 0.3. Alloys and other metal-rich compounds of V are left out in r²SCAN+U, and one of them might lower the mixture.", "Spins are parallel out to 5.58 Å, and opposed in all of the V–V pairs at 5.60 Å and in none at 5.64 Å. The spins form alternating (001) layers, 4.0 Å apart.", "This is the lowest state found from nine collinear starts. The list's distances and energies, per V, are from rougher runs with fewer k-points, on the structure relaxed from parallel spins. With the full k-points, and relaxed only where that promised a gain, this state lies 18.3 meV per V below parallel spins. Relaxing this order promised next to no gain, so its structure is the one to which the parallel start relaxed. The list leaves out further states, from −9.1 up."]}}